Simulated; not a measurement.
{"formula": "PdP2", "space_group": "C2/c", "property": "a calculation that gave no result", "of": {"calculation": "a search for hops corrected in HSE06", "settings": {"ion": "P", "by": "interstitial", "charge": 0, "directions": 1}}, "method": {"name": "a search for hops corrected in HSE06, for the crystal as relaxed in r²SCAN", "program": "dft"}, "structure": {"cell": {"a": 6.894, "b": 5.864, "c": 5.887, "beta": 121.67}, "sites": [["Pd", "4c", 0.25, 0.25, 0], ["P", "8f", 0.1862, 0.1241, 0.334]], "relaxed_in": "r²SCAN", "starting_structure": "a calculated one from the Materials Project"}, "ground_state": {"method": "r²SCAN", "program": "dft", "energy_above_hull_meV_per_atom": 0, "magnetic_order": "none"}, "notes_on_the_results": {"notes": ["No barrier is given for interstitial P in a neutral cell, since HSE06's saddle wasn't reached in 10 steps. The search ran in the learned potential PET-MAD, in a supercell of 48 atoms that repeats every 9.1 Å, with the crystal's lattice held. The supercell is neutral, but its interstitial may pass charge to the crystal's bands, and a real one may be charged. The lattice is r²SCAN's, and HSE06's own could give another barrier. As the potential relaxes it in this supercell, without DFT, the interstitial can rest in several forms. The lowest turned up only along one of the paths, and is at (0.18, 0.66, 0.39), with 2 Pd at 2.23 to 2.59 Å and 2 P at 2.18 to 2.21 Å (1 atom of Pd has moved 1.5 Å). Form A, which is 0.32 eV higher, is a pair of P atoms 2.12 Å apart that share one P site. Form B, which is 0.37 eV higher, is a pair of P atoms 2.14 Å apart that share one P site. Form C, which is 0.53 eV higher, is at (0.06, 0.51, 0.17), with 3 Pd at 2.33 to 2.52 Å and 2 P at 2.16 to 2.41 Å. Form D, which is 0.55 eV higher, is at (0.16, 0.23, 0.83), with 2 Pd at 2.16 to 2.40 Å and 2 P at 2.15 to 2.20 Å (1 atom of Pd has moved 1.4 Å). Energies are counted from the interstitial's lowest form, and the potential's values, in the same supercell, are in brackets. Those values, all of the potential's other figures below and the lengths of the hops come from structures that the potential relaxed and DFT didn't. The interstitial's hops calculated in HSE06 are one from form C to form C, of 1.58 Å in the ac plane, with its saddle at 0.94 eV (0.71); one from form B to form C, in which 2 atoms move together, by 1.50 and 1.33 Å, at 2.34 eV (0.82). DFT's steps broke off before they had settled the saddle at 2.34 eV, so that energy is only the last step's, and is no result. The potential's own energies, on structures that it relaxed and DFT didn't, give 0.82 eV in this supercell. DFT has no energy for the saddle that limits the path, so none of its figures counts as a value. For such a defect a potential can be much farther from DFT than for a simple ion in a salt. In the supercell the potential has 0.82 eV for the saddle that limits its own easiest path, and on the same structures, with no atom moved, a second potential, PET-OMat, has 0.61 eV.", "The remaining notes are on the crystal's structure and ground state.", "At its size, the gap in r²SCAN is typically 20 to 40% too narrow, by our tests, and can be under half the real one."]}, "run_times": {"this_calculation": ["HSE06 single point, 14 runs: from 8 s (6 atoms, 75 k-points) to 4.5 min (49 atoms, 9 k-points, spin-polarised) on 16 vCPUs (AMD EPYC), summing to 40 min.", "r²SCAN single point (6 atoms, 75 k-points): 7 s on 4 vCPUs (AMD EPYC).", "r²SCAN single point, 9 runs (49 atoms, 9 k-points, spin-polarised): 20 to 32 s each on 16 vCPUs (AMD EPYC), summing to 3.8 min.", "The learned potential PET-MAD, relaxations and nudged elastic bands for an interstitial's hops, then single points of the smaller cell in PET-OMat (49 atoms, at least 19 paths, minima and saddles relaxed again with 289 atoms): 2.0 h on 16 vCPUs (AMD EPYC).", "The learned potential PET-MAD, finite-difference Hessian to precondition DFT's steps, 3 runs (49 atoms): 34 to 39 s each on 4 vCPUs (AMD EPYC), summing to 1.8 min.", "Together these used 44 vCPU-hours."]}}